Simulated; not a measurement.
{"formula": "MoCr2Si", "space_group": "Ama2", "property": "relaxed structure and formation energy", "method": {"name": "r²SCAN", "program": "dft", "known_error": "On magnetic metals in our tests, it missed measured formation enthalpies by 0.08 eV per atom and volumes by 2% on average. Its competing phases and elements may have used any of our builds. Put on one zero, their energies agreed within 0.13 meV per atom in nine of ten, but about one magnetic run in fifty ended in another state."}, "notes": ["A learned potential took the relaxation's first steps, and DFT finished it. No distortion of lower symmetry was looked for, except any that an order of spins or orbitals brings, so the crystal may be unstable against one.", "The hull is built from a list of measured and predicted phases of these elements, in the same method. Most of those were relaxed by a learned potential and then loosely by DFT, which in a few left the potential's cell as it was.", "In our tests the cohesive energies of 22 transition metals missed by 0.4 eV per atom on average, and a compound carries its elements' errors in proportion.", "The states at the Fermi level are averaged over about 0.1 eV.", "A label such as Cr1 counts that element's sites, in the structure's order.", "The formation energy is relative to bcc Mo, antiferromagnetic bcc Cr and diamond Si.", "Our list of phases has no other structure of this formula, so none was compared.", "r²SCAN puts the magnetic metals Cr, Fe and Co too low in energy beside many of their compounds, so one that has been made can seem unstable, most of all where that element is among its competing phases. In our tests, the formation energies of CoSb, Co₂P, Zr₂Co, HfCo₂, FeGe, FeSi and Cr₃Si lay about 0.1 to 0.2 eV per atom above measured ones, but those of Pt's alloys with Cr or Fe (CrPt₃, FePt, FePt₃ and Fe₃Pt) lay about as far below.", "r²SCAN can give a metal moments that are too large, or that the real one lacks, and can choose the wrong order."], "values": {"formation_energy_eV_per_atom": -0.173, "energy_above_hull_meV_per_atom": 64, "cohesive_energy_eV_per_atom": 4.49, "band_gap_eV": 0.0, "states_at_fermi_level_per_eV_per_atom": 0.52, "unenhanced_sommerfeld_coefficient_mJ_per_K2_per_mol_of_atoms": 1.22, "density_g_per_cm3": 7.44, "volume_Å3_per_atom": 12.72, "magnetic_order": "antiferromagnetic", "kind_of_order_is_decided_in_this_method": true, "net_moment_μB_per_formula_unit": 0.0, "dimensions_of_bonding": 3, "is_polar": true, "nearest_neighbours_Å": {"Mo–Cr": 2.31, "Cr–Cr": 2.32, "Cr–Si": 2.57}, "neighbours": {"Mo": "8 Cr (1 at 2.31, 1 at 2.37 and 6 at 2.86 Å), 4 Si (3 at 2.61 and 1 at 2.68 Å) and 2 Mo at 2.85 Å", "Cr1": "6 Cr (2 at 2.32, 2 at 2.85 and 2 at 2.86 Å), 4 Si (2 at 2.58 and 2 at 2.65 Å) and 4 Mo at 2.86 Å", "Cr2": "4 Mo (1 at 2.31, 1 at 2.37 and 2 at 2.86 Å), 4 Si (2 at 2.57, 1 at 2.58 and 1 at 2.64 Å) and 6 Cr (2 at 2.85, 2 at 2.86 and 2 at 2.87 Å)", "Si": "8 Cr at 2.57 to 2.65 Å and 4 Mo (3 at 2.61 and 1 at 2.68 Å) [icosahedron]"}, "shortest_distances_of_other_pairs_Å": {"Si–Si": 3.95}, "lowest_mixture_of_other_formulas": [{"formula": "Mo4CrSi3", "space_group": "I4/mcm", "share_of_atoms": 0.5, "formation_energy_eV_per_atom": -0.395, "structure_is_by_analogy": true}, {"formula": "Cr3Si", "space_group": "Pm-3n", "share_of_atoms": 0.25, "formation_energy_eV_per_atom": -0.161, "structure_is_from": "the Materials Project"}, {"formula": "Cr", "share_of_atoms": 0.25}], "energy_above_that_mixture_meV_per_atom": 64}, "structure": {"cell": {"a": 4.635, "b": 6.623, "c": 6.627}, "sites": [["Mo", "4b", 0.25, 0.1257, 0], ["Cr", "4a", 0, 0, 0.3732], ["Cr", "4b", 0.25, 0.3722, 0.2474], ["Si", "4b", 0.25, 0.2413, 0.624]], "relaxed_in": "r²SCAN", "before_relaxation": {"source": "a calculated one from the Open Quantum Materials Database", "space_group": "Ama2", "cell": {"a": 4.621, "b": 6.618, "c": 6.623}, "sites": [["Mo", "4b", 0.25, 0.1266, 0], ["Cr", "4a", 0, 0, 0.3728], ["Cr", "4b", 0.25, 0.3746, 0.248], ["Si", "4b", 0.25, 0.2401, 0.6228]]}}, "run_times": {"relaxation_and_ground_state": ["The learned potential PET-OMat, first guess at the structure, which DFT may not use (8 atoms): 14 s on 4 vCPUs (AMD EPYC).", "r²SCAN single point, 7 runs (8 atoms): from 13 s (432 k-points, light settings) to 30 s (432 k-points, spin-polarised, light settings) on 4 vCPUs (AMD EPYC), summing to 2.6 min.", "r²SCAN single point, 13 runs (spin-polarised): from 15 s (8 atoms, 384 k-points, light settings) to 99 s (16 atoms, 216 k-points, light settings) on 16 vCPUs, summing to 6.6 min.", "r²SCAN relaxation, 5 runs: from 10 s (8 atoms, 360 k-points, 6 steps) to 54 s (8 atoms, 320 k-points, spin-polarised, 10 steps) on 16 vCPUs (AMD EPYC), summing to 2.0 min.", "r²SCAN single point (8 atoms, 384 k-points, spin-polarised, light settings): 4.6 min on 4 vCPUs (AMD EPYC).", "r²SCAN single point with band energies (16 atoms, 432 k-points, bands at 206 k-points, spin-polarised): 59 s on 16 vCPUs (AMD EPYC).", "Together these used 3.1 vCPU-hours."]}}